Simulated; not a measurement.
{"material": "amorphous B₀.₈Si₀.₂O₁.₆ on SiGe", "family": "amorphous insulators on silicon, germanium and other cubic channels", "design": {"channel": "SiGe", "host": "B", "guest": "Si", "share": 0.2, "nitrogen": 0}, "what": "one periodic stack of amorphous B₀.₈Si₀.₂O₁.₆ and SiGe(001), with two interfaces", "formula": "B44Ge44O104Si55", "method": "A stack is periodic, with two abrupt interfaces on SiGe(001), and has no native oxide, interlayer, hydrogen or fixed charge. The insulator has just enough extra anions to take the electrons of the faces' cut bonds. The channel is an unstrained, ordered cell of eight atoms, and not a random alloy. The insulator was melted and quenched between the faces by the learned potential PET-MAD, with every mass set to 25 u, under restraints that keep the channel whole, its back bonds free of anions, the anions apart and the film unpolarised. Then r²SCAN relaxed it for up to about eight steps at one k-point, with the channel's inner planes held, and lined up the two sides by the potentials at their atoms. The insulator's edges are medians over 6 cells of the glass alone, which PET-MAD quenched and r²SCAN relaxed. They are from PBE0 with 1/ε∞ of exact exchange, in one snapshot of PET-MAD's zero-point and 300 K vibrations. The channel's edges are HSE06's at r²SCAN's lattice, with the valence edge raised as spin–orbit coupling raises r²SCAN's. The code is our DFT code, but for the channel's lattice and spin–orbit shift and the glass's ε∞, which are VASP's.", "check_against_measurements": {"summary": "This method failed its check, against internal photoemission from one group on 12 channels and photoemission from seven groups on silicon. Between channels, a change in the insulator's conduction edge over the channel's valence edge was 0.68 eV off (root mean square), where 0.5 was allowed and predicting no change gives 0.70. A change of insulator was 0.69 eV off for electrons, against 0.64, and 0.87 for holes, against 0.92. Without silica, both were about twice as far off as predicting no change. Against internal photoemission, the conduction edges of insulators other than silica lay 0.5 eV too low on silicon, on average, and 0.5 eV too high on germanium. Barriers for holes were 0.7 eV too high on average, and Al₂O₃'s and HfO₂'s on silicon 0.9 to 2.3 eV too high. Nine of the alloy channels weren't compared, SiGe among them. The channel's gap, which the barrier for electrons subtracts, is unchecked, as are the density, the permittivity and the bonds.", "properties": {}}, "caveats": ["The potential feels no long-range field, and it sets where the ions near the interface end up, and so the interface's dipole. Melting eight pairs again in r²SCAN moved their mean barriers by up to 0.7 eV, and the standard errors leave that out.", "A stack has a gap if r²SCAN gives it over 0.3 eV at its one k-point. The others are averaged in, and the mean is unsound if they are the majority.", "By our own rule, a cell is partly crystallised if its cations' strongest Bragg peak is over half a perfect crystal's. Glassy ones have 0.15 to 0.4 of it, and some lie between.", "The hybrid's gaps of these glasses can miss those of real films by about 2 eV either way. Silica's is 9.9 eV against a measured 8.9 (Afanas'ev and Stesmans, 2000)."], "this_stack": {"electron_barrier_ev": 4.392, "hole_barrier_ev": 5.11, "r2scan_gap_at_one_k_point_ev": 1.176}, "mean_of_all_stacks": {"electron_barrier_ev": 3.948, "hole_barrier_ev": 5.555, "percent_with_a_gap": 70.0}, "partly_crystallised": false, "strongest_bragg_peak_of_the_cations": 0.172, "mean_atom_of_the_channel_faces": {"bonds_to_insulator_anions": 2.0, "bonds_to_insulator_cations": 0.0, "bonds_along_the_face": 0.0, "share_with_under_four_bonds": 0.0}, "largest_force_left_ev_angstrom": 0.089, "quench_ps": 13.8, "structure_from_learned_potential": {"lattice_angstrom": [[11.106, 0.0, 0.0], [0.0, 11.106, 0.0], [0.0, 0.0, 32.812]], "sites_fractional": [["Si", 0.0298, 0.0126, 0.4243], ["Ge", 0.2337, 0.2175, 0.4199], ["Si", 0.0209, 0.5204, 0.4241], ["Ge", 0.232, 0.7364, 0.4212], ["Si", 0.5291, 0.0108, 0.4225], ["Ge", 0.7279, 0.2298, 0.4204], ["Si", 0.5178, 0.5108, 0.4174], ["Ge", 0.7237, 0.7157, 0.418], ["Si", 0.1176, 0.3722, 0.3832], ["Ge", 0.3847, 0.1119, 0.3802], ["Si", 0.1194, 0.875, 0.3794], ["Ge", 0.3797, 0.6263, 0.3798], ["Si", 0.6181, 0.3672, 0.3775], ["Ge", 0.8828, 0.1182, 0.3833], ["Si", 0.624, 0.8723, 0.3792], ["Ge", 0.8791, 0.6145, 0.3798], ["Si", 0.0001, 0.2474, 0.3398], ["Ge", 0.2468, 0.9967, 0.3381], ["Si", 0.9987, 0.7478, 0.3385], ["Ge", 0.2458, 0.4976, 0.3399], ["Si", 0.4972, 0.2454, 0.3372], ["Ge", 0.7517, 0.9995, 0.339], ["Si", 0.5012, 0.751, 0.3378], ["Ge", 0.746, 0.4954, 0.3378], ["Si", 0.1223, 0.125, 0.2962], ["Ge", 0.3778, 0.375, 0.2962], ["Si", 0.1223, 0.625, 0.2962], ["Ge", 0.3778, 0.875, 0.2962], ["Si", 0.6223, 0.125, 0.2962], ["Ge", 0.8778, 0.375, 0.2962], ["Si", 0.6223, 0.625, 0.2962], ["Ge", 0.8778, 0.875, 0.2962], ["Si", 0.0027, 0.0, 0.2539], ["Ge", 0.2472, 0.25, 0.2539], ["Si", 0.0027, 0.5, 0.2539], ["Ge", 0.2472, 0.75, 0.2539], ["Si", 0.5027, 0.0, 0.2539], ["Ge", 0.7472, 0.25, 0.2539], ["Si", 0.5027, 0.5, 0.2539], ["Ge", 0.7472, 0.75, 0.2539], ["Si", 0.1223, 0.375, 0.2115], ["Ge", 0.3778, 0.125, 0.2115], ["Si", 0.1223, 0.875, 0.2115], ["Ge", 0.3778, 0.625, 0.2115], ["Si", 0.6223, 0.375, 0.2115], ["Ge", 0.8778, 0.125, 0.2115], ["Si", 0.6223, 0.875, 0.2115], ["Ge", 0.8778, 0.625, 0.2115], ["Si", 0.0027, 0.25, 0.1692], ["Ge", 0.2472, 0.0, 0.1692], ["Si", 0.0027, 0.75, 0.1692], ["Ge", 0.2472, 0.5, 0.1692], ["Si", 0.5027, 0.25, 0.1692], ["Ge", 0.7472, 0.0, 0.1692], ["Si", 0.5027, 0.75, 0.1692], ["Ge", 0.7472, 0.5, 0.1692], ["Si", 0.1223, 0.125, 0.1269], ["Ge", 0.3778, 0.375, 0.1269], ["Si", 0.1223, 0.625, 0.1269], ["Ge", 0.3778, 0.875, 0.1269], ["Si", 0.6223, 0.125, 0.1269], ["Ge", 0.8778, 0.375, 0.1269], ["Si", 0.6223, 0.625, 0.1269], ["Ge", 0.8778, 0.875, 0.1269], ["Si", 0.0025, 0.9996, 0.0846], ["Ge", 0.2493, 0.2527, 0.0846], ["Si", 0.0038, 0.4976, 0.0821], ["Ge", 0.2575, 0.7423, 0.0873], ["Si", 0.5067, 0.9964, 0.0852], ["Ge", 0.7534, 0.2498, 0.0832], ["Si", 0.5072, 0.4964, 0.0843], ["Ge", 0.7528, 0.7467, 0.0828], ["Si", 0.1284, 0.3739, 0.0392], ["Ge", 0.3928, 0.1351, 0.0461], ["Si", 0.131, 0.867, 0.0491], ["Ge", 0.3927, 0.6295, 0.0432], ["Si", 0.6313, 0.3782, 0.0409], ["Ge", 0.8897, 0.1307, 0.0394], ["Si", 0.6247, 0.872, 0.0416], ["Ge", 0.887, 0.6274, 0.0377], ["Si", 0.0485, 0.2161, 0.997], ["Ge", 0.2537, 0.0055, 0.0129], ["Si", 0.0414, 0.7386, 0.0019], ["Ge", 0.2444, 0.5274, 0.0019], ["Si", 0.5287, 0.2361, 0.0009], ["Ge", 0.732, 0.0235, 0.0029], ["Si", 0.5346, 0.7255, 0.9976], ["Ge", 0.7418, 0.5143, 0.9946], ["O", 0.4636, 0.2791, 0.6452], ["O", 0.0981, 0.3059, 0.7708], ["O", 0.685, 0.1008, 0.6807], ["O", 0.4703, 0.3026, 0.9619], ["Si", 0.4027, 0.8333, 0.7421], ["B", 0.9185, 0.4972, 0.5057], ["O", 0.2687, 0.6224, 0.5927], ["O", 0.7233, 0.1082, 0.9041], ["O", 0.0493, 0.9027, 0.5279], ["O", 0.4709, 0.1212, 0.7187], ["O", 0.6182, 0.1169, 0.4378], ["O", 0.4373, 0.4455, 0.4535], ["Si", 0.2381, 0.2722, 0.7787], ["Si", 0.64, 0.6882, 0.7596], ["O", 0.3294, 0.4996, 0.9566], ["O", 0.9253, 0.2299, 0.5039], ["B", 0.8419, 0.6584, 0.6228], ["O", 0.0081, 0.6412, 0.8694], ["O", 0.484, 0.0034, 0.5778], ["O", 0.6736, 0.1654, 0.7575], ["O", 0.6153, 0.6055, 0.4349], ["O", 0.7052, 0.8694, 0.6921], ["B", 0.5058, 0.3543, 0.8645], ["O", 0.246, 0.2912, 0.9412], ["B", 0.0532, 0.9895, 0.558], ["O", 0.9751, 0.0017, 0.838], ["O", 0.914, 0.3998, 0.8899], ["O", 0.1316, 0.6341, 0.985], ["O", 0.3373, 0.803, 0.6244], ["B", 0.8445, 0.4725, 0.9135], ["O", 0.604, 0.5629, 0.7826], ["O", 0.0123, 0.9584, 0.9081], ["O", 0.8372, 0.4198, 0.5194], ["O", 0.6845, 0.6637, 0.7129], ["O", 0.2644, 0.2022, 0.6547], ["B", 0.8126, 0.3016, 0.5012], ["B", 0.7371, 0.1777, 0.5559], ["O", 0.5842, 0.8079, 0.8412], ["O", 0.5883, 0.3124, 0.7017], ["O", 0.1113, 0.3789, 0.8604], ["O", 0.0014, 0.8342, 0.9673], ["O", 0.2858, 0.7622, 0.7603], ["B", 0.404, 0.3605, 0.4788], ["B", 0.357, 0.4535, 0.7336], ["B", 0.5462, 0.5347, 0.8182], ["O", 0.4608, 0.781, 0.9594], ["O", 0.5539, 0.2431, 0.8718], ["B", 0.8745, 0.7428, 0.78], ["B", 0.2575, 0.6468, 0.75], ["O", 0.8433, 0.0206, 0.7817], ["O", 0.129, 0.6154, 0.4269], ["O", 0.303, 0.5897, 0.5214], ["O", 0.8751, 0.987, 0.6499], ["Si", 0.3238, 0.7336, 0.512], ["O", 0.8039, 0.5607, 0.5995], ["O", 0.0624, 0.1333, 0.6501], ["O", 0.4029, 0.8279, 0.6921], ["O", 0.133, 0.1077, 0.4393], ["O", 0.6653, 0.9018, 0.8986], ["B", 0.38, 0.0834, 0.7438], ["B", 0.3538, 0.8404, 0.9527], ["O", 0.442, 0.3209, 0.5161], ["O", 0.3495, 0.5754, 0.7368], ["B", 0.7206, 0.9939, 0.9193], ["O", 0.6547, 0.9554, 0.6186], ["Si", 0.9416, 0.5668, 0.5798], ["O", 0.7756, 0.9646, 0.9552], ["O", 0.4162, 0.3955, 0.8903], ["O", 0.3187, 0.2621, 0.4705], ["B", 0.2619, 0.5492, 0.5589], ["B", 0.5982, 0.0316, 0.5925], ["O", 0.0244, 0.7409, 0.7112], ["B", 0.1071, 0.7157, 0.8653], ["O", 0.8222, 0.5894, 0.9016], ["O", 0.6427, 0.1386, 0.5794], ["O", 0.292, 0.8027, 0.5543], ["O", 0.2689, 0.7887, 0.928], ["O", 0.466, 0.761, 0.5029], ["O", 0.7533, 0.7487, 0.7832], ["O", 0.1418, 0.6051, 0.7531], ["O", 0.3646, 0.1784, 0.5922], ["O", 0.4028, 0.7841, 0.8745], ["O", 0.148, 0.1895, 0.8884], ["O", 0.3968, 0.4093, 0.6974], ["Si", 0.0179, 0.9966, 0.6427], ["O", 0.0587, 0.9545, 0.5973], ["B", 0.4912, 0.7346, 0.8512], ["B", 0.5227, 0.8584, 0.4872], ["B", 0.9429, 0.1645, 0.538], ["O", 0.0254, 0.4571, 0.5943], ["O", 0.136, 0.284, 0.6054], ["B", 0.9682, 0.8608, 0.9285], ["O", 0.1406, 0.104, 0.9944], ["O", 0.214, 0.7355, 0.6789], ["O", 0.9414, 0.3744, 0.8183], ["O", 0.5482, 0.4177, 0.8318], ["O", 0.0377, 0.2502, 0.9487], ["B", 0.0292, 0.933, 0.8672], ["Si", 0.6578, 0.1465, 0.8616], ["O", 0.4661, 0.9319, 0.4588], ["O", 0.7145, 0.245, 0.5229], ["O", 0.3317, 0.9481, 0.9702], ["O", 0.9594, 0.6865, 0.6099], ["B", 0.6142, 0.9123, 0.8607], ["O", 0.7954, 0.4354, 0.9501], ["B", 0.1419, 0.2427, 0.9259], ["O", 0.7785, 0.3216, 0.4586], ["O", 0.8528, 0.1431, 0.5661], ["B", 0.0373, 0.663, 0.7434], ["O", 0.7574, 0.196, 0.8302], ["O", 0.2477, 0.7777, 0.4729], ["Si", 0.3665, 0.3721, 0.936], ["O", 0.8413, 0.8958, 0.5154], ["O", 0.0983, 0.8358, 0.857], ["B", 0.2969, 0.7437, 0.5911], ["O", 0.0511, 0.1068, 0.5448], ["O", 0.7841, 0.7589, 0.4653], ["Si", 0.7333, 0.9782, 0.6599], ["B", 0.1084, 0.7941, 0.6868], ["B", 0.2985, 0.7429, 0.8905], ["O", 0.8977, 0.2435, 0.7652], ["O", 0.2176, 0.4352, 0.5624], ["B", 0.9878, 0.3897, 0.8564], ["B", 0.9085, 0.6712, 0.892], ["B", 0.1713, 0.2705, 0.8577], ["O", 0.5273, 0.7798, 0.7589], ["O", 0.9589, 0.5886, 0.5312], ["B", 0.7231, 0.7486, 0.6858], ["O", 0.9731, 0.934, 0.4605], ["O", 0.3808, 0.9686, 0.7577], ["O", 0.6229, 0.1334, 0.9866], ["O", 0.944, 0.8367, 0.7935], ["O", 0.5997, 0.0224, 0.8427], ["B", 0.9824, 0.3104, 0.785], ["O", 0.0901, 0.9077, 0.6729], ["O", 0.6307, 0.6272, 0.9806], ["B", 0.9568, 0.9089, 0.5013], ["O", 0.4834, 0.6171, 0.8405], ["O", 0.9347, 0.6435, 0.7658], ["O", 0.3221, 0.3848, 0.7659], ["B", 0.3189, 0.7883, 0.6651], ["O", 0.9695, 0.4873, 0.4675], ["B", 0.3652, 0.2207, 0.6316], ["B", 0.752, 0.8445, 0.4929], ["B", 0.9204, 0.9529, 0.8039], ["Si", 0.7938, 0.1582, 0.7842], ["Si", 0.6075, 0.172, 0.7143], ["B", 0.3754, 0.2173, 0.5089], ["B", 0.1277, 0.3935, 0.5882], ["B", 0.1521, 0.2063, 0.6369], ["O", 0.2487, 0.2422, 0.8272], ["O", 0.2191, 0.6689, 0.8707], ["O", 0.8944, 0.7839, 0.9073], ["O", 0.374, 0.1102, 0.5256], ["O", 0.7798, 0.7182, 0.6507], ["O", 0.6377, 0.8856, 0.4981], ["B", 0.4113, 0.096, 0.567], ["O", 0.285, 0.1558, 0.7541], ["B", 0.4821, 0.335, 0.6822]]}, "structure_after_r2scan": {"lattice_angstrom": [[11.106, 0.0, 0.0], [0.0, 11.106, 0.0], [0.0, 0.0, 32.812]], "sites_fractional": [["Si", 0.0315, 0.0172, 0.4242], ["Ge", 0.2308, 0.2245, 0.4165], ["Si", 0.0203, 0.524, 0.4245], ["Ge", 0.2271, 0.7391, 0.4208], ["Si", 0.528, 0.012, 0.4228], ["Ge", 0.7226, 0.2336, 0.4208], ["Si", 0.5208, 0.5153, 0.4196], ["Ge", 0.7244, 0.7223, 0.4179], ["Si", 0.1141, 0.3759, 0.3824], ["Ge", 0.3844, 0.1153, 0.3806], ["Si", 0.1179, 0.8767, 0.3794], ["Ge", 0.3796, 0.6286, 0.3816], ["Si", 0.6156, 0.3696, 0.3782], ["Ge", 0.881, 0.1229, 0.3852], ["Si", 0.6221, 0.874, 0.3791], ["Ge", 0.8788, 0.619, 0.3804], ["Si", 0.9986, 0.2476, 0.3394], ["Ge", 0.2473, 0.9973, 0.3379], ["Si", 0.9987, 0.7489, 0.338], ["Ge", 0.2468, 0.4993, 0.34], ["Si", 0.4974, 0.2472, 0.337], ["Ge", 0.7525, 0.0008, 0.3394], ["Si", 0.5004, 0.7506, 0.3377], ["Ge", 0.7461, 0.4962, 0.3381], ["Si", 0.1223, 0.125, 0.2962], ["Ge", 0.3778, 0.375, 0.2962], ["Si", 0.1223, 0.625, 0.2962], ["Ge", 0.3778, 0.875, 0.2962], ["Si", 0.6223, 0.125, 0.2962], ["Ge", 0.8778, 0.375, 0.2962], ["Si", 0.6223, 0.625, 0.2962], ["Ge", 0.8778, 0.875, 0.2962], ["Si", 0.0027, 0.0, 0.2539], ["Ge", 0.2472, 0.25, 0.2539], ["Si", 0.0027, 0.5, 0.2539], ["Ge", 0.2472, 0.75, 0.2539], ["Si", 0.5027, 0.0, 0.2539], ["Ge", 0.7472, 0.25, 0.2539], ["Si", 0.5027, 0.5, 0.2539], ["Ge", 0.7472, 0.75, 0.2539], ["Si", 0.1223, 0.375, 0.2115], ["Ge", 0.3778, 0.125, 0.2115], ["Si", 0.1223, 0.875, 0.2115], ["Ge", 0.3778, 0.625, 0.2115], ["Si", 0.6223, 0.375, 0.2115], ["Ge", 0.8778, 0.125, 0.2115], ["Si", 0.6223, 0.875, 0.2115], ["Ge", 0.8778, 0.625, 0.2115], ["Si", 0.0027, 0.25, 0.1692], ["Ge", 0.2472, 0.0, 0.1692], ["Si", 0.0027, 0.75, 0.1692], ["Ge", 0.2472, 0.5, 0.1692], ["Si", 0.5027, 0.25, 0.1692], ["Ge", 0.7472, 0.0, 0.1692], ["Si", 0.5027, 0.75, 0.1692], ["Ge", 0.7472, 0.5, 0.1692], ["Si", 0.1223, 0.125, 0.1269], ["Ge", 0.3778, 0.375, 0.1269], ["Si", 0.1223, 0.625, 0.1269], ["Ge", 0.3778, 0.875, 0.1269], ["Si", 0.6223, 0.125, 0.1269], ["Ge", 0.8778, 0.375, 0.1269], ["Si", 0.6223, 0.625, 0.1269], ["Ge", 0.8778, 0.875, 0.1269], ["Si", 0.9994, 0.0024, 0.0849], ["Ge", 0.2461, 0.255, 0.085], ["Si", 0.9993, 0.5007, 0.0824], ["Ge", 0.2547, 0.7448, 0.088], ["Si", 0.5026, 0.9998, 0.0852], ["Ge", 0.7511, 0.2511, 0.0836], ["Si", 0.5028, 0.4994, 0.0852], ["Ge", 0.7481, 0.7505, 0.0831], ["Si", 0.1216, 0.375, 0.0397], ["Ge", 0.3869, 0.1372, 0.0455], ["Si", 0.1286, 0.87, 0.0501], ["Ge", 0.385, 0.6296, 0.0436], ["Si", 0.6253, 0.38, 0.0427], ["Ge", 0.8836, 0.1305, 0.0388], ["Si", 0.6174, 0.8737, 0.0411], ["Ge", 0.8811, 0.6319, 0.038], ["Si", 0.0435, 0.2157, 0.9982], ["Ge", 0.2498, 0.0051, 0.0129], ["Si", 0.0357, 0.745, 0.0036], ["Ge", 0.2338, 0.5296, 0.0032], ["Si", 0.5226, 0.2422, 0.0019], ["Ge", 0.7233, 0.0262, 0.0031], ["Si", 0.523, 0.7269, 0.9983], ["Ge", 0.7318, 0.5174, 0.9978], ["O", 0.395, 0.2327, 0.6468], ["O", 0.0704, 0.296, 0.7751], ["O", 0.6271, 0.1018, 0.6789], ["O", 0.4646, 0.3101, 0.9628], ["Si", 0.3277, 0.8337, 0.7421], ["B", 0.9036, 0.5119, 0.5039], ["O", 0.2045, 0.6572, 0.5915], ["O", 0.6887, 0.1145, 0.9041], ["O", 0.0324, 0.9237, 0.5333], ["O", 0.448, 0.0746, 0.7308], ["O", 0.6205, 0.1145, 0.4388], ["O", 0.4469, 0.4569, 0.4588], ["Si", 0.2147, 0.2885, 0.7791], ["Si", 0.5649, 0.6894, 0.7531], ["O", 0.313, 0.4985, 0.9572], ["O", 0.8887, 0.2395, 0.5075], ["B", 0.7612, 0.6599, 0.6141], ["O", 0.9785, 0.6434, 0.8694], ["O", 0.4422, 0.0099, 0.5693], ["O", 0.6466, 0.1837, 0.7537], ["O", 0.6189, 0.6109, 0.4361], ["O", 0.6455, 0.8678, 0.6836], ["B", 0.4693, 0.3525, 0.8616], ["O", 0.2406, 0.2823, 0.9439], ["B", 0.0181, 0.006, 0.5644], ["O", 0.9164, 0.9956, 0.8392], ["O", 0.902, 0.4008, 0.894], ["O", 0.1247, 0.6403, 0.9861], ["O", 0.276, 0.8352, 0.6237], ["B", 0.8267, 0.4712, 0.9163], ["O", 0.5352, 0.5615, 0.7757], ["O", 0.9738, 0.9557, 0.9078], ["O", 0.8181, 0.4388, 0.5178], ["O", 0.5942, 0.6693, 0.7051], ["O", 0.1902, 0.1727, 0.6528], ["B", 0.784, 0.3197, 0.5022], ["B", 0.6902, 0.1999, 0.5554], ["O", 0.5679, 0.8011, 0.8437], ["O", 0.5019, 0.2928, 0.7051], ["O", 0.0933, 0.4, 0.8601], ["O", 0.997, 0.8469, 0.9703], ["O", 0.2152, 0.7487, 0.7556], ["B", 0.3934, 0.3748, 0.4807], ["B", 0.288, 0.4576, 0.721], ["B", 0.4983, 0.5317, 0.8143], ["O", 0.4454, 0.7744, 0.9595], ["O", 0.5158, 0.2403, 0.8685], ["B", 0.8008, 0.7438, 0.7769], ["B", 0.1815, 0.6445, 0.7367], ["O", 0.7954, 0.0186, 0.7803], ["O", 0.1334, 0.6121, 0.4304], ["O", 0.2701, 0.609, 0.5239], ["O", 0.8183, 0.9974, 0.6479], ["Si", 0.3035, 0.7495, 0.5124], ["O", 0.7407, 0.5671, 0.5864], ["O", 0.9796, 0.1731, 0.6448], ["O", 0.3335, 0.8438, 0.6924], ["O", 0.1331, 0.1154, 0.4385], ["O", 0.6635, 0.9023, 0.8965], ["B", 0.3392, 0.073, 0.7501], ["B", 0.3421, 0.8399, 0.9521], ["O", 0.4031, 0.3342, 0.5201], ["O", 0.2658, 0.5773, 0.7165], ["B", 0.7047, 0.0, 0.9183], ["O", 0.6068, 0.9708, 0.6124], ["Si", 0.8864, 0.5789, 0.576], ["O", 0.7627, 0.9744, 0.954], ["O", 0.3934, 0.3984, 0.891], ["O", 0.3072, 0.2804, 0.4669], ["B", 0.2104, 0.5774, 0.5593], ["B", 0.5506, 0.0462, 0.5861], ["O", 0.9597, 0.7852, 0.7155], ["B", 0.074, 0.7217, 0.8643], ["O", 0.7959, 0.5837, 0.9022], ["O", 0.5883, 0.1574, 0.5745], ["O", 0.2661, 0.8273, 0.5523], ["O", 0.2544, 0.7929, 0.9272], ["O", 0.4476, 0.7681, 0.5054], ["O", 0.6807, 0.7517, 0.7738], ["O", 0.0645, 0.6071, 0.7389], ["O", 0.2906, 0.1474, 0.5909], ["O", 0.3757, 0.7907, 0.8702], ["O", 0.1387, 0.2103, 0.8866], ["O", 0.3229, 0.3949, 0.6873], ["Si", 0.9588, 0.0277, 0.6447], ["O", 0.0183, 0.9696, 0.6037], ["B", 0.4678, 0.7349, 0.8504], ["B", 0.5134, 0.8585, 0.4887], ["B", 0.8976, 0.1765, 0.5422], ["O", 0.9654, 0.4707, 0.5955], ["O", 0.1087, 0.3258, 0.6142], ["B", 0.948, 0.8595, 0.9323], ["O", 0.1337, 0.1025, 0.9958], ["O", 0.1363, 0.7795, 0.6755], ["O", 0.9157, 0.3627, 0.8232], ["O", 0.5, 0.4133, 0.8268], ["O", 0.0309, 0.2478, 0.9495], ["B", 0.9815, 0.9305, 0.8668], ["Si", 0.6222, 0.1452, 0.861], ["O", 0.4645, 0.9348, 0.4595], ["O", 0.6792, 0.2771, 0.5244], ["O", 0.326, 0.9493, 0.9694], ["O", 0.8815, 0.6954, 0.6086], ["B", 0.5972, 0.9084, 0.8613], ["O", 0.7846, 0.4355, 0.9539], ["B", 0.1344, 0.2459, 0.9265], ["O", 0.7536, 0.3343, 0.4593], ["O", 0.801, 0.1564, 0.5678], ["B", 0.9663, 0.6806, 0.7378], ["O", 0.7191, 0.195, 0.8289], ["O", 0.2365, 0.7935, 0.4715], ["Si", 0.3546, 0.3717, 0.9377], ["O", 0.8312, 0.9187, 0.5131], ["O", 0.0557, 0.8396, 0.8547], ["B", 0.2461, 0.7742, 0.5893], ["O", 0.0055, 0.124, 0.5529], ["O", 0.7865, 0.7731, 0.4642], ["Si", 0.6765, 0.9846, 0.6554], ["B", 0.0406, 0.8417, 0.6907], ["B", 0.2732, 0.752, 0.8886], ["O", 0.8708, 0.2399, 0.7677], ["O", 0.1601, 0.4665, 0.5637], ["B", 0.9689, 0.3931, 0.8592], ["B", 0.8838, 0.6667, 0.895], ["B", 0.1608, 0.2969, 0.8577], ["O", 0.4525, 0.7804, 0.759], ["O", 0.9341, 0.6072, 0.5298], ["B", 0.641, 0.7466, 0.6766], ["O", 0.9825, 0.9431, 0.4627], ["O", 0.294, 0.9638, 0.7613], ["O", 0.6157, 0.1386, 0.988], ["O", 0.8633, 0.8253, 0.8003], ["O", 0.5675, 0.0168, 0.8442], ["B", 0.9551, 0.3023, 0.789], ["O", 0.0256, 0.9611, 0.6823], ["O", 0.6215, 0.6294, 0.9826], ["B", 0.9506, 0.9269, 0.5026], ["O", 0.4588, 0.6163, 0.8412], ["O", 0.8655, 0.6518, 0.7595], ["O", 0.2709, 0.4083, 0.7588], ["B", 0.2483, 0.8194, 0.6636], ["O", 0.9638, 0.493, 0.4679], ["B", 0.2934, 0.1856, 0.6304], ["B", 0.7467, 0.8552, 0.492], ["B", 0.8585, 0.9463, 0.8058], ["Si", 0.7584, 0.1605, 0.783], ["Si", 0.5571, 0.162, 0.7165], ["B", 0.3391, 0.2337, 0.5073], ["B", 0.0767, 0.4223, 0.5914], ["B", 0.088, 0.2256, 0.6371], ["O", 0.2436, 0.278, 0.8276], ["O", 0.1884, 0.6823, 0.8698], ["O", 0.8786, 0.768, 0.9178], ["O", 0.3251, 0.1245, 0.5215], ["O", 0.6807, 0.7001, 0.6409], ["O", 0.6291, 0.8763, 0.5005], ["B", 0.3557, 0.0926, 0.5618], ["O", 0.2738, 0.1745, 0.7568], ["B", 0.4053, 0.3072, 0.6802]]}, "definitions": "The barrier for holes is the channel's valence edge less the insulator's, and that for electrons is the insulator's conduction edge less the channel's. By our own rule, the glass's valence edge passes over one filled level for every 20 anions, which in oxides usually puts it 0.2 to 0.7 eV under the highest, and with nitrogen can put it further. Its conduction edge passes over up to as many empty levels that are spread over fewer than ten atoms.", "run_times": ["r²SCAN and HSE06 on the channel's crystal in our DFT code (8 atoms): 40 s on 16 vCPUs (AMD EPYC).", "melt, quench and vibrations of the glass with PET-MAD, 6 runs (130 atoms): 3,027 to 3,882 s each on 4 vCPUs (AMD EPYC).", "r²SCAN relaxation of the glass in our DFT code, 6 runs (130 atoms): 197 to 810 s each on 16 vCPUs (AMD EPYC, Intel Xeon).", "levels of the glass in our DFT code, once with HSE06 and twice with dielectric-dependent PBE0, 6 runs (130 atoms): 247 to 446 s each on 16 vCPUs (AMD EPYC).", "melt and quench of the insulator on the channel with PET-MAD, 10 runs (247 atoms): 593 to 1,406 s each on 16 vCPUs (AMD EPYC, Intel Xeon).", "r²SCAN relaxation of the stack in our DFT code, 10 runs (247 atoms): 156 to 352 s each on 16 vCPUs (AMD EPYC, Intel Xeon)."]}